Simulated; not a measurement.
{"formula": "Li2PbSiS4", "space_group": "I-42m", "property": "band gap", "method": {"name": "HSE06, without phonons or spin–orbit coupling, but for the values that name the coupling", "program": "dft", "known_error": "In our tests on 56 compounds of Tl, Pb or Bi, HSE06 without spin–orbit coupling missed the measured gap by 0.5 eV on average, and was usually too wide."}, "notes": ["HSE06's band edges were sought on its k-mesh, at points where the ground state's bands lie at or near their edges, and where its own levels pointed to a narrower gap. So a place that symmetry doesn't fix is usually taken from those bands, and is only rough.", "The change that spin–orbit coupling makes to the gap is from HSE06 made self-consistent with it.", "In our tests on 16 gaps under 4 eV, HSE06 with the coupling was 0.2 eV narrower than measured on average, and it can be 1 eV narrower in an ionic crystal.", "Coordinates of k are in the reciprocal axes of the conventional cell."], "values": {"band_gap_eV": 3.05, "gap_type": "indirect", "valence_top_at": "zone-boundary point k = (0.5, 0, 0.5)", "conduction_bottom_at": "near k = (0.69, 0, 0.14)", "least_direct_gap_eV": 3.1, "least_direct_gap_at": "near k = (0.68, 0, 0.19)", "band_gap_with_spin_orbit_eV": 2.14, "least_direct_gap_with_spin_orbit_eV": 2.21}, "measured": ["Measured: band gap 2.51 eV (tetragonal)."], "structure": {"cell": {"a": 6.466, "c": 7.804}, "sites": [["Li", "4d", 0, 0.5, 0.25], ["Pb", "2a", 0, 0, 0], ["Si", "2b", 0, 0, 0.5], ["S", "8i", 0.1906, 0.1906, 0.3432]], "relaxed_in": "r²SCAN", "starting_structure": "a calculated one, made by putting other elements into a structure from the Materials Project or the Crystallography Open Database and relaxing it with the learned potential PET-OMat"}, "ground_state": {"method": "r²SCAN", "program": "dft", "energy_above_hull_meV_per_atom": 0, "band_gap_eV": 2.65, "band_gap_with_spin_orbit_eV": 1.74, "magnetic_order": "none"}, "run_times": {"this_property": ["HSE06 single point with band energies, 2 runs (8 atoms): 9 s (3×3×3 k-mesh, bands at 4 k-points) and 12 s (75 k-points, bands at 5 k-points) on 16 vCPUs (AMD EPYC).", "HSE06+SOC single point with band energies (8 atoms, 3×3×3 k-mesh, bands at 4 k-points): 67 s on 16 vCPUs (AMD EPYC).", "Together these used 23 vCPU-minutes."]}}